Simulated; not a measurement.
{"step": "cyclo[C(CHCH)CHCHCHCHCH]* + O* → cyclo[C(CHCH)CCHCHCHCH]* + OH*", "face": "Mo(321)", "about": "Part of a network of reactions for the thermal atomic layer deposition of Mo on itself. The slab was cut from the crystal at rev-vdW-DF2's lattice (a = 3.149 Å), and is 8.2 Å thick, with its lowest 45% of atoms held. It has narrow (110) terraces, between close-packed steps. In rev-vdW-DF2's tests of this slab with Cl, CO and an adatom, a finer k-mesh than the energies' moved an energy of adsorption by up to 0.02 eV (0.9%), a wider cell (where the site was the same) by 0.010 eV (0.5%), and more held layers by 0.007 eV (0.4%), where the percentages are of those energies' mean size.", "method": "Plane-wave PAW DFT in our DFT code. rev-vdW-DF2 made the structures and vibrations, from starts that learned potentials proposed, and r²SCAN+rVV10, optB88-vdW and RPBE are single points on those structures. optB88-vdW is close kin to rev-vdW-DF2, so their agreement shows little, and RPBE has no dispersion, so it binds large fragments too weakly. A star marks what is adsorbed. Each fragment is alone in its cell on a clean face, where a film that grows is crowded and rough. Energies are electronic, with no zero-point energy unless they say so. The slab is Mo66, with its lowest 30 atoms held, in a cell of 1.11 nm² by 25 Å, with a dipole correction. Its k-mesh is 2×2 shifted for structures and 3×3 for energies, which are extrapolated from a Gaussian smearing of 0.2 eV. Each energy had a search for lower electronic states. rev-vdW-DF2's also tested for a magnet, and the other methods have spin only where it found one. Wavenumbers are with the slab held still, so by the reduced mass the stretch of a bond to one of its atoms is too low, by up to about half where that atom is much the lighter. Reactants and products are each at their lowest found, and apart, from runs that aren't among those timed here. Atoms count as bonded within 1.22 times the sum of their covalent radii plus 0.1 Å, and hollows of different stacking aren't told apart.", "search": "The learned potential PET-MAD began 18 scans and 40 guesses with the bonds half made, and refined the lowest, which it also tried at 24 other places. Another learned potential climbed from 32 copies of the lowest tops. DFT tried 2 of the lowest paths, and a lower one may exist. Moves between sites and conformers are taken to be faster than the step. One calculator jumped between all these structures, which is the likely cause of any warning on its trajectory's energy.", "known_errors": ["Against 15 barriers of small molecules on Ru, Rh, Ir and NiAl, derived from measurements (three are those of functionals that match molecular beams, one of them RPBE), the mean absolute error was 0.41 eV (46% of the mean size) in rev-vdW-DF2, 0.50 (55%) in r²SCAN+rVV10, 0.35 (39%) in optB88-vdW and 0.16 (18%) in RPBE. On average rev-vdW-DF2 put the 7 from the gas 0.56 eV (77%) too low, the 5 splittings on the surface 0.29 eV (31%) too low and the 3 recombinations 0.28 eV (22%) too high. In rev-vdW-DF2, 29 differences between them of over 0.2 eV (0.87 on average) were 58% off, and 86% had the right sign. So rev-vdW-DF2 missed our pass mark (0.2 eV and 25%, with differences under 50% off and 85% right in sign). RPBE met it. Trends between faces are barely tested. No measured case had a halogen, a precursor or a large ligand, or was on Mo or a silicide.", "A random 162 steps were searched again on PET-MAD alone, about three times as hard and from another seed. In rev-vdW-DF2 its top was over 0.1 eV lower (about 14% of a typical barrier) in 24, and that much higher in 11. Only 10 of the lower ones were converged saddles that lead to the products, and those were at most 0.5 eV lower.", "As a test of the program alone, VASP made r²SCAN+rVV10 single points on the same structures for 1099 steps of smaller fragments without spin. Its barriers differed from our DFT code's by a mean 0.004 eV (0.6% of their mean size), and by at most 0.03."], "outcome": "The top is a saddle that was converged on DFT's forces, with a negative curvature along its mode. DFT relaxations from its two sides gave the structures before and after it. Those could stop at 0.05 eV/Å, so either may be a shelf and no true minimum.", "top_above_the_reactants_eV": {"rev-vdW-DF2": 1.4, "r²SCAN+rVV10": 1.45, "optB88-vdW": 1.42, "RPBE": 1.39, "range": "0.06 eV, 4% of their mean size (0.05 eV without RPBE)"}, "reaction_energy_eV": {"rev-vdW-DF2": 0.58, "r²SCAN+rVV10": 0.65, "optB88-vdW": 0.69, "RPBE": 0.79, "range": "0.21 eV, 31% of their mean size (0.11 eV without RPBE)", "signs": "agree"}, "rates": {"about": "By transition-state theory, at kT/h over the highest in free energy of the top and the two sides, with no tunnelling, diffusion or count of equivalent paths. Where two fragments meet, a constant is per site, and is to be multiplied by both coverages. The adsorbate's atoms vibrate harmonically on a rigid slab, with imaginary modes and those under 50 cm⁻¹ raised to that, which understates the entropy of what is loosely bound.", "°C": [200, 300, 400], "forward": {"rev-vdW-DF2_zero_point_change_to_the_top_eV": -0.12, "rev-vdW-DF2_prefactor_over_the_top_at_300_°C_per_s": "6.5e+12", "log10_rate_constant_per_s": {"rev-vdW-DF2": [-0.8, 1.6, 3.3], "r²SCAN+rVV10": [-1.3, 1.2, 2.9], "optB88-vdW": [-1.0, 1.4, 3.1], "RPBE": [-0.7, 1.7, 3.3], "range": [0.6, 0.5, 0.4], "range_without_RPBE": [0.5, 0.4, 0.4]}}, "backward": {"rev-vdW-DF2_zero_point_change_to_the_top_eV": -0.06, "rev-vdW-DF2_prefactor_over_the_top_at_300_°C_per_s": "3.3e+12", "log10_rate_constant_per_s": {"rev-vdW-DF2": [4.5, 5.9, 6.9], "r²SCAN+rVV10": [4.7, 6.0, 7.0], "optB88-vdW": [5.4, 6.7, 7.5], "RPBE": [6.8, 7.8, 8.5], "range": [2.3, 1.9, 1.6], "range_without_RPBE": [0.9, 0.8, 0.6]}}}, "in_rev-vdW-DF2": {"apart": {"cyclo[C(CHCH)CHCHCHCHCH]*": "C to 3 Mo; C to 2 Mo (×3); C to 1 Mo (×4)", "O*": "O to 3 Mo", "cyclo[C(CHCH)CCHCHCHCH]*": "C to 3 Mo (×2); H to 1 Mo (×2); C to 1 Mo (×4); C to 2 Mo (×2)", "OH*": "O to 2 Mo"}, "along_the_path": {"before": {"eV_against_the_top_on_the_structures_mesh": -1.54, "parting_C6–H7_Å": 1.09, "forming_H7–O16_Å": 2.51, "bonded": "C to 3 Mo; C to 2 Mo (×3); C to 1 Mo (×4); O to 2 Mo"}, "top": {"eV_against_the_top_on_the_structures_mesh": 0.0, "parting_C6–H7_Å": 1.71, "forming_H7–O16_Å": 1.08, "bonded": "C to 3 Mo; C to 2 Mo (×4); C to 1 Mo (×3); O to 2 Mo"}, "after": {"eV_against_the_top_on_the_structures_mesh": -0.07, "parting_C6–H7_Å": 2.53, "forming_H7–O16_Å": 0.98, "bonded": "C to 3 Mo; C to 2 Mo (×4); C to 1 Mo (×3); O to 2 Mo"}}, "at_the_top": {"bonds_to_the_slab_Å": {"C1–Mo(s)": [2.21, 2.26, 2.27], "C3–Mo(s)": [2.42, 2.43], "C5–Mo(s)": [2.27], "C6–Mo(s)": [2.3, 2.57], "C8–Mo(s)": [2.21], "C10–Mo(s)": [2.62, 2.65], "C12–Mo(s)": [2.22], "C14–Mo(s)": [2.43, 2.48], "O16–Mo(s)": [2.06, 2.1]}, "own_bonds_Å": {"C1–C3": 1.49, "C3–C5": 1.48, "C5–C6": 1.46, "C6–C8": 1.46, "C8–C10": 1.45, "C10–C12": 1.44, "C5–C14": 1.48, "C12–C14": 1.45}, "bader_charge_e": -2.73, "bader_charges_e": {"C1": -0.72, "C3": -0.24, "C5": -0.14, "C6": -0.42, "C8": -0.19, "C10": -0.18, "C12": -0.19, "C14": -0.24, "O16": -1.16}, "work_function_eV": {"clean": 4.45, "with_it": 4.1}, "d_band_centre_of_the_bonded_atoms_when_clean_eV": -0.17, "largest_move_of_a_slab_atom_Å": 0.14, "wavenumbers_cm-1": "301i 121 159 185 214 236 290 297 312 347 418 454 460 484 496 527 544 586 606 656 686 712 754 797 832 891 905 963 980 995 1038 1078 1089 1150 1164 1189 1251 1275 1299 1344 1370 1535 2809 2924 2946 2981 3041 3074", "structure_Å": "C1 0.00 0.00 1.25; H2 -0.47 0.56 2.09; C3 -0.09 -1.48 1.34; H4 -1.00 -1.96 1.74; C5 1.15 -2.26 1.55; C6 1.16 -3.68 1.24; H7 0.01 -4.93 1.39; C8 2.38 -4.44 1.53; H9 2.32 -5.50 1.78; C10 3.59 -3.72 1.86; H11 4.45 -4.32 2.22; C12 3.58 -2.33 2.21; H13 4.37 -1.92 2.83; C14 2.38 -1.55 1.96; H15 2.27 -0.63 2.55; O16 -0.59 -5.83 1.35; Mo(s) -1.10 -0.54 -0.66; Mo(s) 1.91 -0.05 0.04; Mo(s) -0.18 1.86 0.06; Mo(s) 0.83 -2.45 -0.68; Mo(s) 2.84 -4.27 -0.62; Mo(s) 3.87 -1.84 0.07; Mo(s) -2.19 -5.59 0.08; Mo(s) -0.06 -7.40 0.07"}}, "notes_on_the_results": {"doubts": ["The minimum just before the top, with the reactants side by side, lies 0.16 eV below them apart, so the barrier from there is that much higher."]}, "run_times": ["a search for a fragment's poses with the learned potential PET-MAD (81 atoms): 523 s on 16 vCPUs (Intel Xeon).", "a search for a step's saddles with the learned potential PET-MAD (82 atoms): 1,248 s on 16 vCPUs (AMD EPYC).", "rev-vdW-DF2 search for a saddle and its ends in our DFT code, with the learned potential PET-MAD choosing the steps (82 atoms): 776 s on 16 vCPUs (AMD EPYC).", "rev-vdW-DF2 relaxation of a slab in our DFT code (66 atoms): 29 s on 16 vCPUs (AMD EPYC).", "rev-vdW-DF2 single point on a slab in our DFT code, with a search for lower electronic states, 3 runs (66 to 82 atoms): 16 to 501 s each on 16 vCPUs (AMD EPYC).", "r²SCAN+rVV10 single point on a slab in our DFT code, with a search for lower electronic states, 2 runs (66 to 82 atoms): 117 to 167 s each on 16 vCPUs (AMD EPYC).", "optB88-vdW single point on a slab in our DFT code, with a search for lower electronic states, 2 runs (66 to 82 atoms): 36 to 200 s each on 16 vCPUs (AMD EPYC, Intel Xeon).", "RPBE single point on a slab in our DFT code, with a search for lower electronic states, 2 runs (66 to 82 atoms): 34 to 40 s each on 16 vCPUs (AMD EPYC).", "searches for saddles and their ends with a learned potential, and not DFT (82 atoms): 24 s on one shared H100.", "rev-vdW-DF2 force constants of an adsorbate by finite differences in our DFT code, 3 runs (82 atoms): 441 to 1,517 s each on 16 vCPUs (AMD EPYC, Intel Xeon)."]}